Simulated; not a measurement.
{"formula": "Nb3Br7Cl", "space_group": "P3m1", "property": "Bader charges", "method": {"name": "r²SCAN+rVV10, with Bader's analysis of the density", "program": "our DFT code", "known_error": "In our tests on over 100 crystals, our DFT code's and VASP's mean charges of an element differed by 0.01 e in the median, and by about 0.3 e at most, in perchlorates, where our DFT code's match a calculation with all the electrons."}, "notes": ["Sites are numbered by element in the order of the structure's list, and are given only where an element's atoms differ by 0.05 e or more.", "A Bader charge is not an oxidation state: in a salt it's usually smaller, and in an alloy it also counts how the atoms share the space.", "Our own script averages the atoms' charges, and gives any maximum of the density on a bond between two like atoms of a non-metal or metalloid to those atoms.", "The remaining notes are on the crystal's structure and ground state.", "r²SCAN+rVV10 can choose the wrong magnetic order, or give one to a crystal that really has none."], "caution": "The crystal's structure or ground state is in some doubt; see the notes after the results.", "structure": {"cell": {"a": 7.052, "c": 6.479}, "sites": [["Nb", "3d", 0.199, 0.801, 0], ["Br", "1a", 0, 0, 0.2167], ["Br", "3d", 0.5007, 0.4993, 0.2709], ["Br", "3d", 0.8309, 0.1691, 0.7745], ["Cl", "1b", "1/3", "2/3", 0.721]], "relaxed_in": "r²SCAN+rVV10", "starting_structure": "a calculated one from the Alexandria database"}, "values": {"mean_charges_e": {"Nb": 1.47, "Br": -0.54, "Cl": -0.61}, "charges_of_unlike_sites_e": {"Br1": -0.58, "Br2": -0.5, "Br3": -0.57}, "mean_basin_volumes_Å3": {"Nb": 14.2, "Br": 30.5, "Cl": 23.0}}, "ground_state": {"method": "r²SCAN+rVV10", "program": "our DFT code", "energy_above_hull_meV_per_atom": 5, "magnetic_order": "antiferromagnetic"}, "notes_on_the_results": {"notes": ["The remaining notes are on the crystal's structure and ground state.", "Where a spin is spread over several atoms, as here, the gap in r²SCAN+rVV10 was typically about half of HSE06's in our tests."]}, "run_times": {"this_property": ["Our DFT code, r²SCAN+rVV10 single point with Bader charges (22 atoms, 81 k-points, spin-polarised): 45 s on 16 vCPUs (Intel Xeon)."]}}